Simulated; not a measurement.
{"step": "SiHCl3* → SiHCl2* + Cl*", "covered_by": "Me-amd*, 3 in the cell, or 1.9 a nm²", "abbreviations": {"Me-amd": "N,N'-dimethylacetamidinate, C4H9N2"}, "face": "NiSi(111)", "about": "Part of a network of reactions for the thermal atomic layer deposition of NiSi on itself. The slab was cut from the crystal at rev-vdW-DF2's lattice (a = 5.156, b = 3.364, c = 5.600 Å), and is 8.2 Å thick, with its lowest 57% of atoms held and Ni and Si outermost. In rev-vdW-DF2 it had the lowest surface energy, by only 1 to 3%, of 39 endings of 9 low-index faces that aren't polar, each in its smallest cell, at chemical potentials midway between those of the film's equilibria with its two neighbouring solids. In rev-vdW-DF2's tests of this slab with Cl, CO and an adatom, a finer k-mesh than the energies' moved an energy of adsorption by up to 0.01 eV (0.8%), a wider cell (where the site was the same) by 0.009 eV (0.7%), and more held layers by 0.03 eV (2.3%), where the percentages are of those energies' mean size.", "method": "Plane-wave PAW DFT in our DFT code. rev-vdW-DF2 made the structures and vibrations, from starts that learned potentials proposed, and r²SCAN+rVV10, optB88-vdW and RPBE are single points on those structures. optB88-vdW is close kin to rev-vdW-DF2, so their agreement shows little. RPBE has no dispersion, so it binds large fragments too weakly, to the slab and to each other. A star marks what is adsorbed. Energies are electronic, with no zero-point energy unless they say so. PET-MAD ran with D3 dispersion. The slab is Ni56Si64, with its lowest 68 atoms held, in a cell of 1.54 nm² by 25 Å, with a dipole correction. Its k-mesh is 2×2 shifted for structures and 3×3 shifted for energies, which are extrapolated from a Gaussian smearing of 0.2 eV. Each energy had a search for lower electronic states. rev-vdW-DF2's also tested for a magnet, and the other methods have spin only where it found one. In a bond or a structure the slab's atoms are marked (s) and the layer's (l), and z is from the slab's highest atom under the layer alone. Atoms count as bonded within 1.22 times the sum of their covalent radii plus 0.1 Å, and hollows of different stacking aren't told apart. Wavenumbers are with the slab held still, so by the reduced mass the stretch of a bond to one of its atoms is too low, by up to about half where that atom is much the lighter. The layer is held still too, so the stretch of a heavy atom's bond to one of its light atoms can be several times too low. The layer's copies are spectators, and whatever the equation names is added to them. Every structure has that same count, which stay whole on the slab but are arranged anew, and its energy is taken against the layer alone, as its own search arranged it, which needn't be the lowest way. What is added can squeeze the spectators into the rest of a small cell, which can cost more than on a wide face at this coverage. Only a metal atom that is added, bare or in a complex, may bond to spectators, and not if one of its ligands is their like. Any other bond to one counts as another species, and so as another step. Whether such a layer would form, or last at a process's temperature, isn't tested here. Each reactant and product is at its lowest found, in a cell of its own with the whole layer. But SiHCl3* was sought by landing the free molecule, so a lower form may lie behind a barrier. A path may pass through such a form, and the values still count from the given one.", "the_layer_alone_in_rev-vdW-DF2": {"copies_by_their_bonds": {"C to 1 Si; N to 1 Si (×2)": 2, "N to 1 Si (×2)": 1}}, "search": "The learned potential PET-MAD began 18 scans and 40 guesses with the bonds half made, tried tops in 80 further arrangements of the spectators, and refined the lowest. DFT tried 2 of its lowest paths, and a lower one may exist. Moves between sites, of the spectators too, are taken to be faster than the step.", "known_errors": ["Against 15 barriers of small molecules on Ru, Rh, Ir and NiAl, derived from measurements (three are those of functionals that match molecular beams, one of them RPBE), the mean absolute error was 0.41 eV (46% of the mean size) in rev-vdW-DF2, 0.50 (55%) in r²SCAN+rVV10, 0.35 (39%) in optB88-vdW and 0.16 (18%) in RPBE. On average rev-vdW-DF2 put the 7 from the gas 0.56 eV (77%) too low, the 5 splittings on the surface 0.29 eV (31%) too low and the 3 recombinations 0.28 eV (22%) too high. In rev-vdW-DF2, 29 differences between them of over 0.2 eV (0.87 on average) were 58% off, and 86% had the right sign. So rev-vdW-DF2 missed our pass mark (0.2 eV and 25%, with differences under 50% off and 85% right in sign). RPBE met it. Trends between faces are barely tested. No measured case had a halogen, a precursor or a large ligand, or was on Mo or a silicide.", "That check is of clean faces. Among spectators only two values were checked, water's binding among O on Ru and CO's barrier to burning among O on Rh (with 0.44 of a layer, against the measured 0.5), and the mean absolute error was 0.18 eV (20% of the mean size) in rev-vdW-DF2, 0.33 (37%) in r²SCAN+rVV10, 0.18 (21%) in optB88-vdW and 0.27 (30%) in RPBE. These are too few for a pass.", "A lower arrangement may exist. A fragment that is no step's reactant has seldom had such a start.", "Of 161 random states and tops on covered faces, a search twice as long from another seed found one lower by over 0.1 eV for 29 (18%), by 1.12 eV at most, and only a higher one for 25. It found one for 1 of the 2 that had none.", "In 14 random cases with no spin in the narrower cells, VASP's r²SCAN+rVV10 gave the saddles' heights over their two ends within 0.008 eV of this program's on average (1.0% of their mean size), and 0.04 eV at worst."], "outcome": "On the lowest proposed path DFT couldn't converge this step's saddle, so the barrier is only an estimate, which may be too high or too low. The top is no stationary point: DFT relaxed it with its reacting coordinates held where PET-MAD's path was highest, and with springs on any other bond within the adsorbate that was about to part. Its distances from the slab were held too, as a first relaxation slid away from that point or was otherwise unsound. ", "reaction_energy_eV": {"covered": {"rev-vdW-DF2": -1.17, "r²SCAN+rVV10": -1.04, "optB88-vdW": -1.12, "RPBE": -2.01, "range": "0.97 eV, 73% of their mean size (0.13 eV without RPBE)", "signs": "agree"}, "clean": {"rev-vdW-DF2": -1.39, "r²SCAN+rVV10": -1.56, "optB88-vdW": -1.38, "RPBE": -1.21}}, "in_rev-vdW-DF2": {"apart": {"SiHCl3*": "it lies clear of the slab", "Cl*": "Cl to 1 Si", "SiHCl2*": "Si to 1 Si"}, "at_the_top": {"bonds_to_the_slab_Å": {"Si2–Ni(s)": [2.53], "H3–Ni(s)": [1.55]}, "own_bonds_Å": {"Cl1–Si2": 2.06, "Si2–H3": 1.7, "Si2–Cl4": 2.1, "Si2–Cl5": 2.13}, "bader_charge_e": -0.34, "bader_charges_e": {"Cl1": -0.75, "Si2": 2.24, "H3": -0.35, "Cl4": -0.74, "Cl5": -0.74}, "work_function_eV": {"the_layer_alone": 3.22, "with_it": 3.08}, "wavenumbers_cm-1": "74i 41 61 79 94 120 169 184 205 325 390 450 525 902 1649", "to_the_nearest_spectators_Å": ["H3–N(l) 2.37", "Cl4–H(l) 2.63", "Cl4–H(l) 2.99"], "structure_Å": "Cl1 0.00 0.00 2.73; Si2 -0.26 2.02 2.41; H3 -1.42 2.67 1.35; Cl4 1.46 3.01 3.11; Cl5 -1.61 2.50 3.98; Ni(s) -0.74 2.49 -0.04; N(l) -2.64 4.69 1.49; H(l) 3.22 1.07 3.30; H(l) 3.99 4.23 2.09"}}, "notes": ["Some of the clean face's values are from a cell of another width.", "The two faces' tops are bound in unlike ways, so their difference includes a change of path.", "In RPBE the reactant lies above the free molecule at this structure, so barriers and rates from that state mean little there."], "run_times": ["a search for a fragment's layers with the learned potential PET-MAD (240 atoms): 5,788 s on 16 vCPUs (AMD EPYC).", "anneals by molecular dynamics, and relaxations with a learned potential, and not DFT (165 atoms): 123 s on one shared H100.", "relaxations with a learned potential, and not DFT (165 atoms): 2 s on one shared H100.", "rev-vdW-DF2 relaxation of a slab in our DFT code, 5 runs (165 atoms): 231 to 666 s each on 16 vCPUs (AMD EPYC, Intel Xeon).", "rev-vdW-DF2 single point on a slab in our DFT code, with a search for lower electronic states, 4 runs (165 to 170 atoms): 68 to 925 s each on 16 vCPUs (AMD EPYC, Intel Xeon).", "a search for a fragment's poses with the learned potential PET-MAD (125 atoms): 744 s on 16 vCPUs (Intel Xeon).", "a search for a step's saddles with the learned potential PET-MAD, 2 runs (125 to 170 atoms): 2,302 to 3,060 s each on 16 vCPUs (AMD EPYC, Intel Xeon).", "a search for a fragment's poses among spectators with the learned potential PET-MAD (170 atoms): 1,203 s on 16 vCPUs (AMD EPYC).", "rev-vdW-DF2 search for a saddle and its ends in our DFT code, with the learned potential PET-MAD choosing the steps, 2 runs (170 atoms): 5,215 to 5,881 s each on 16 vCPUs (AMD EPYC).", "r²SCAN+rVV10 single point on a slab in our DFT code, with a search for lower electronic states, 2 runs (165 to 170 atoms): 362 to 431 s each on 16 vCPUs (Intel Xeon).", "optB88-vdW single point on a slab in our DFT code, with a search for lower electronic states, 2 runs (165 to 170 atoms): 69 to 99 s each on 16 vCPUs (AMD EPYC).", "RPBE single point on a slab in our DFT code, with a search for lower electronic states, 2 runs (165 to 170 atoms): 54 to 69 s each on 16 vCPUs (AMD EPYC).", "rev-vdW-DF2 relaxation of a held top in our DFT code, with the learned potential PET-MAD choosing the steps, 2 runs (170 atoms): 125 to 214 s each on 16 vCPUs (AMD EPYC, Intel Xeon).", "rev-vdW-DF2 force constants of an adsorbate by finite differences in our DFT code (170 atoms): 1,504 s on 16 vCPUs (Intel Xeon)."]}